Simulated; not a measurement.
{"material": "Al0.67Sc0.33N with Mg on 18.8% of the cation sites and compensating vacancies on 6.25% of the N sites, stress-free", "series": ["Wurtzites with 9 Mg on cation sites and 3 anion vacancies, in a cell of 48 formula units, stress-free: the host changes", "Al0.67Sc0.33N with 3n Mg on cation sites and n anion vacancies, in a cell of 48 formula units, stress-free: the number n changes", "Al0.67Sc0.33N with 9 X on cation sites and 3 anion vacancies, in a cell of 48 formula units, stress-free: the element X changes"], "method": "Plane-wave PAW DFT in our DFT code, with static nuclei, in a neutral periodic cell of 48 formula units, Al23Sc16Mg9N45. Structures were searched with the learned potential PET-MAD, which also proposed the steps, and relaxed on r²SCAN+rVV10's forces at the k-point (¼, ¼, ¼). Values in r²SCAN, PBEsol and LDA are each relaxed again in that functional, on its own lattice, and HSE06's are single points on the r²SCAN+rVV10 structures. Energies, gaps and charges are taken on four k-points that include Γ, after a search for lower electronic states, which also tries spin in the main method, and in the others if the gap is narrow. A gap is between the last filled and the first empty level there, a defect's included. The smooth cutoff is centred at 570 eV, or 510 eV in HSE06. The cell's size and c/a are free, and it keeps its hexagonal or cubic shape. The cations are in one fixed quasi-random arrangement. Coordinations are Hoppe's effective ones, with their weighted bond lengths. PET-MAD tried each compensating vacancy or guest anion on each site in turn, separately in each stress-free phase. The layered structure is the wurtzite's own cell, relaxed with each column's mean buckling held at zero, so it needn't be a minimum. Rock salt and zinc blende have a quasi-random arrangement of their own. Two cells' levels are lined up by the mean electrostatic potential at their N atoms. There is no vibrational, surface or interface energy.", "known_errors": ["The checks against measurements give mean differences, for r²SCAN+rVV10 unless another method is named. Our marks were set beforehand. A value's is in brackets, and changes between compositions or stresses have to be within 50% of their size, with 80% going the right way.", "The lattice constant a, against AlScN and GaScN films: 0.8% off on 13 values (mark 1%); the changes are 31% off; 9 of 9 go the right way. This met our marks.", "The ratio c/a, against AlScN, AlBN, GaScN and ZnMgO films: 0.9% off on 20 values (mark 1.5%); the changes are 33% off; 12 of 12 go the right way. This met our marks.", "The HSE06 gap, against AlScN, AlBN, AlYN and ZnMgO films: 12% off on 13 values (mark 10%); the changes are 39% off; 7 of 8 go the right way. This missed our marks.", "The dopant's share past which rock salt is lower than wurtzite, against where it first appears in films: 33% off on 4 values (mark 25%). This missed our marks. It's 49% against 35 to 40% in AlScN, 37% against 58% in ZnMgO, and 19% against 30% in AlCrN.", "Other dopants weren't checked, nor the effects of vacancies or strain.", "VASP's r²SCAN+rVV10 differs by 1% on 7 energies (of 339 meV per formula unit on average).", "In undoped crystals, on 33 energies (of 350 meV per formula unit on average), the differences from the RPA are 3% for r²SCAN+rVV10, 5% for r²SCAN, 9% for PBEsol, 6% for LDA and 4% for HSE06.", "A doped cell's stress-free phases are searched twice, the second time harder. So a lower form may remain.", "Another quasi-random arrangement of the dopants changed 36 energies between phases by 5% on average, and 27 meV per formula unit at most."], "energy_over_the_wurtzite_phase_meV_per_formula_unit": {"layered hexagonal (held flat)": {"r²SCAN+rVV10": -27.6, "r²SCAN": -17.0, "HSE06": -22.2, "methods_agree_on_the_sign": "yes among these, but the wurtzite phase isn't kept in PBEsol and LDA"}, "rock salt": {"r²SCAN+rVV10": -64.9, "r²SCAN": -24.6, "HSE06": -41.9, "methods_agree_on_the_sign": "yes among these, but the wurtzite phase isn't kept in PBEsol and LDA"}, "zinc blende": {"r²SCAN+rVV10": 138.7, "r²SCAN": 136.4, "HSE06": 142.0, "methods_agree_on_the_sign": "yes among these, but the wurtzite phase isn't kept in PBEsol and LDA"}}, "lowest_of_these": {"r²SCAN+rVV10": "rock salt", "r²SCAN": "rock salt", "HSE06": "rock salt"}, "changes": {"from": "AlN with Sc on 33.3% of the cation sites, stress-free", "the layered hexagonal (held flat) phase's energy over the wurtzite phase's, in meV per formula unit": {"r²SCAN+rVV10": -103.2, "r²SCAN": -103.3, "HSE06": -96.3, "methods_agree_on_the_sign": "yes among these, but the wurtzite phase isn't kept in PBEsol and LDA"}, "the rock salt phase's energy over the wurtzite phase's, in meV per formula unit": {"r²SCAN+rVV10": -166.8, "r²SCAN": -172.0, "HSE06": -150.9, "methods_agree_on_the_sign": "yes among these, but the wurtzite phase isn't kept in PBEsol and LDA"}, "the zinc blende phase's energy over the wurtzite phase's, in meV per formula unit": {"r²SCAN+rVV10": 35.1, "r²SCAN": 34.3, "HSE06": 35.1, "methods_agree_on_the_sign": "yes among these, but the wurtzite phase isn't kept in PBEsol and LDA"}, "the wurtzite phase's gap, in eV": {"r²SCAN+rVV10": -2.14, "r²SCAN": -1.99, "HSE06": -2.37, "methods_agree_on_the_sign": "yes among these, but the wurtzite phase isn't kept in PBEsol and LDA"}, "the wurtzite phase's last filled and first empty levels, in eV": {"HSE06": [0.59, -1.77]}}, "phases": {"wurtzite": {"search": "PET-MAD relaxed 421 starts, of which 207 kept this phase, and r²SCAN+rVV10 refined 10.", "r²SCAN+rVV10": {"a_A": 3.364, "c_A": 4.949, "c_over_a": 1.471, "mean_u": 0.4137, "least_and_most_buckling_of_a_column_A": [-0.03, 0.65], "volume_per_cation_site_A3": 24.25, "by_element": {"Al": {"coordination": 3.8, "bond_A": 1.895, "bader_charge_e": 2.48}, "Sc": {"coordination": 4.1, "bond_A": 2.097, "bader_charge_e": 1.88}, "Mg": {"coordination": 3.4, "bond_A": 2.06, "bader_charge_e": 1.68}, "N": {"coordination": 3.8, "bond_A": 1.969, "bader_charge_e": -2.27}}}, "r²SCAN": {"a_A": 3.355, "c_A": 5.032}, "gap_eV": {"r²SCAN+rVV10": 1.56, "r²SCAN": 1.76, "HSE06": 2.21}, "lowest_sites_found": [{"what": "anion vacancy", "bonded_sites": ["Al", "Al", "Mg", "Mg"], "nearest_dopant_A": 2.0, "nearest_vacancy_A": 4.6}, {"what": "anion vacancy", "bonded_sites": ["Al", "Al", "Mg", "Sc"], "nearest_dopant_A": 2.0, "nearest_vacancy_A": 3.4}, {"what": "anion vacancy", "bonded_sites": ["Al", "Al", "Mg", "Mg"], "nearest_dopant_A": 2.0, "nearest_vacancy_A": 3.4}]}, "layered hexagonal (held flat)": {"r²SCAN+rVV10": {"a_A": 3.511, "c_A": 4.283, "c_over_a": 1.22, "mean_u": 0.5, "least_and_most_buckling_of_a_column_A": [0.0, 0.0], "volume_per_cation_site_A3": 22.87, "by_element": {"Al": {"coordination": 4.3, "bond_A": 1.963, "bader_charge_e": 2.49}, "Sc": {"coordination": 4.8, "bond_A": 2.12, "bader_charge_e": 1.87}, "Mg": {"coordination": 4.0, "bond_A": 2.092, "bader_charge_e": 1.68}, "N": {"coordination": 4.5, "bond_A": 2.027, "bader_charge_e": -2.27}}}, "r²SCAN": {"a_A": 3.517, "c_A": 4.289}, "PBEsol": {"a_A": 3.514, "c_A": 4.277}, "LDA": {"a_A": 3.485, "c_A": 4.236}, "gap_eV": {"r²SCAN+rVV10": 1.07, "r²SCAN": 1.13, "PBEsol": 0.71, "LDA": 0.76, "HSE06": 1.68}, "last_filled_and_first_empty_levels'_shifts_from_the_wurtzite_phase_eV": {"HSE06": [0.56, 0.03]}}, "rock salt": {"search": "PET-MAD relaxed 211 starts, of which 211 kept this phase, and r²SCAN+rVV10 refined 18.", "r²SCAN+rVV10": {"a_A": 4.291, "volume_per_cation_site_A3": 19.75, "by_element": {"Al": {"coordination": 5.2, "bond_A": 2.031, "bader_charge_e": 2.5}, "Sc": {"coordination": 5.5, "bond_A": 2.173, "bader_charge_e": 1.87}, "Mg": {"coordination": 5.2, "bond_A": 2.174, "bader_charge_e": 1.7}, "N": {"coordination": 5.4, "bond_A": 2.094, "bader_charge_e": -2.28}}}, "r²SCAN": {"a_A": 4.299}, "PBEsol": {"a_A": 4.286}, "LDA": {"a_A": 4.247}, "gap_eV": {"r²SCAN+rVV10": 1.32, "r²SCAN": 1.39, "PBEsol": 0.93, "LDA": 0.98, "HSE06": 1.87}, "last_filled_and_first_empty_levels'_shifts_from_the_wurtzite_phase_eV": {"HSE06": [0.34, 0.0]}, "lowest_sites_found": [{"what": "anion vacancy", "bonded_sites": ["Al", "Al", "Mg", "Mg", "Sc", "Sc"], "nearest_dopant_A": 2.1, "nearest_vacancy_A": 5.3}, {"what": "anion vacancy", "bonded_sites": ["Al", "Al", "Al", "Al", "Al", "Mg"], "nearest_dopant_A": 2.1, "nearest_vacancy_A": 3.0}, {"what": "anion vacancy", "bonded_sites": ["Al", "Al", "Al", "Mg", "Sc", "Sc"], "nearest_dopant_A": 2.1, "nearest_vacancy_A": 3.0}]}, "zinc blende": {"search": "PET-MAD relaxed 211 starts, of which 211 kept this phase, and r²SCAN+rVV10 refined 9.", "r²SCAN+rVV10": {"a_A": 4.626, "volume_per_cation_site_A3": 24.74, "by_element": {"Al": {"coordination": 3.7, "bond_A": 1.895, "bader_charge_e": 2.46}, "Sc": {"coordination": 3.9, "bond_A": 2.076, "bader_charge_e": 1.86}, "Mg": {"coordination": 3.3, "bond_A": 2.036, "bader_charge_e": 1.66}, "N": {"coordination": 3.7, "bond_A": 1.963, "bader_charge_e": -2.25}}}, "r²SCAN": {"a_A": 4.634}, "PBEsol": {"a_A": 4.627}, "LDA": {"a_A": 4.586}, "gap_eV": {"r²SCAN+rVV10": 1.46, "r²SCAN": 1.53, "PBEsol": 1.15, "LDA": 1.21, "HSE06": 2.12}, "last_filled_and_first_empty_levels'_shifts_from_the_wurtzite_phase_eV": {"HSE06": [-0.3, -0.39]}, "lowest_sites_found": [{"what": "anion vacancy", "bonded_sites": ["Al", "Al", "Mg", "Sc"], "nearest_dopant_A": 2.0, "nearest_vacancy_A": 5.7}, {"what": "anion vacancy", "bonded_sites": ["Al", "Al", "Mg", "Mg"], "nearest_dopant_A": 2.0, "nearest_vacancy_A": 5.7}, {"what": "anion vacancy", "bonded_sites": ["Al", "Mg", "Mg", "Mg"], "nearest_dopant_A": 2.0, "nearest_vacancy_A": 5.7}]}}, "r²SCAN+rVV10_structure_of_the_wurtzite_phase": {"cell_A": [[10.091, 0.0, 0.0], [0.0, 11.652, 0.0], [0.0, 0.0, 9.898]], "fractional_positions": {"Al": "0.0078 0.0154 0.0002; 0.1694 0.2399 0.0087; 0.9981 0.1562 0.2537; 0.0267 0.0262 0.5240; 0.9994 0.1749 0.7587; 0.1556 0.9267 0.2588; 0.9993 0.4886 0.4243; 0.0048 0.7145 0.7620; 0.1673 0.9271 0.7552; 0.3404 0.1671 0.2635; 0.5031 0.4055 0.2690; 0.5091 0.2457 0.5074; 0.3477 0.4985 0.0149; 0.4917 0.7551 0.0092; 0.5090 0.9216 0.2579; 0.4663 0.7714 0.5213; 0.4977 0.9133 0.7559; 0.8376 0.2416 0.0032; 0.6693 0.1626 0.2572; 0.8392 0.2418 0.5057; 0.8335 0.9304 0.1791; 0.6800 0.4620 0.4705; 0.8346 0.9284 0.7645", "Sc": "0.1788 0.4027 0.2312; 0.0062 0.4968 0.0096; 0.1636 0.7596 0.0103; 0.1491 0.7525 0.4922; 0.3290 0.0029 0.0099; 0.5011 0.2594 0.9898; 0.3350 0.9995 0.4809; 0.3334 0.1630 0.7348; 0.5094 0.4285 0.7236; 0.3351 0.6733 0.2435; 0.3286 0.4990 0.4883; 0.3273 0.6687 0.7575; 0.6576 0.0093 0.9779; 0.8293 0.3989 0.2300; 0.8351 0.7546 0.9806; 0.6645 0.6755 0.2065", "Mg": "0.1604 0.2521 0.4980; 0.2010 0.3939 0.7748; 0.9854 0.6805 0.2618; 0.6527 0.0114 0.5186; 0.6764 0.1697 0.7459; 0.8171 0.4052 0.7545; 0.6620 0.4948 0.0102; 0.8208 0.6608 0.5712; 0.6538 0.6731 0.7736", "N": "0.0013 0.0023 0.1923; 0.1688 0.2234 0.2025; 0.9861 0.1575 0.4419; 0.1589 0.4176 0.4380; 0.9963 0.0046 0.7052; 0.1558 0.2400 0.7037; 0.0038 0.1717 0.9510; 0.1853 0.4073 0.9862; 0.9992 0.5022 0.2196; 0.1600 0.7680 0.2199; 0.9880 0.6427 0.4734; 0.1434 0.9291 0.4483; 0.1604 0.7703 0.7069; 0.0082 0.6610 0.9342; 0.1537 0.9294 0.9450; 0.3358 0.0013 0.2292; 0.5036 0.2485 0.2095; 0.3491 0.1726 0.4566; 0.5089 0.4037 0.4629; 0.3341 0.9842 0.6977; 0.5056 0.2550 0.6989; 0.3268 0.1689 0.9490; 0.4950 0.4310 0.9359; 0.3572 0.4931 0.2115; 0.4969 0.7707 0.1988; 0.3362 0.6794 0.4572; 0.5125 0.9061 0.4467; 0.3277 0.5050 0.6947; 0.4972 0.7582 0.6999; 0.3371 0.6624 0.9779; 0.4878 0.9051 0.9454; 0.6660 0.0032 0.2035; 0.8361 0.2244 0.1943; 0.6718 0.1757 0.4509; 0.8465 0.3973 0.4438; 0.6663 0.9886 0.7260; 0.8492 0.2453 0.6932; 0.6764 0.1780 0.9527; 0.8359 0.4056 0.9719; 0.6580 0.4977 0.2517; 0.8307 0.7727 0.1931; 0.6953 0.5304 0.6470; 0.8361 0.7665 0.7369; 0.6528 0.6710 0.9867; 0.8471 0.9357 0.9649"}}, "notes_on_the_results": {"doubts": ["In PBEsol, the wurtzite phase had 1 of its 24 columns turn over. It ended with a mean buckling of -0.01 Å, 23 columns flat, and its atoms 0.15 Å rms sideways from their sites.", "In LDA, the wurtzite phase had 1 of its 24 columns turn over. It ended with a mean buckling of -0.01 Å, 23 columns flat, and its atoms 0.15 Å rms sideways from their sites."]}, "run_times": ["one phase's search with PET-MAD, and its r²SCAN+rVV10 relaxations in our DFT code, 6 runs (93 atoms): 660 to 7,855 s each on 8 vCPUs (AMD EPYC, Intel Xeon).", "one route's r²SCAN+rVV10 relaxations and elastic bands in our DFT code, with starts and steps from PET-MAD (93 atoms): 338 s on 8 vCPUs (AMD EPYC).", "r²SCAN+rVV10 single points in our DFT code, with a search for lower electronic states and Bader charges (93 atoms): 542 s on 8 vCPUs (Intel Xeon).", "the phases, bands and saddle relaxed again in r²SCAN, in our DFT code, with steps from PET-MAD (93 atoms): 189 s on 8 vCPUs (Intel Xeon).", "r²SCAN single points in our DFT code, with a search for lower electronic states (93 atoms): 160 s on 8 vCPUs (AMD EPYC).", "the phases, bands and saddle relaxed again in PBEsol, in our DFT code, with steps from PET-MAD (93 atoms): 273 s on 8 vCPUs (AMD EPYC).", "PBEsol single points in our DFT code, with a search for lower electronic states (93 atoms): 59 s on 8 vCPUs (AMD EPYC).", "the phases, bands and saddle relaxed again in LDA, in our DFT code, with steps from PET-MAD (93 atoms): 433 s on 8 vCPUs (Intel Xeon).", "LDA single points in our DFT code, with a search for lower electronic states (93 atoms): 30 s on 8 vCPUs (AMD EPYC).", "HSE06 single points in our DFT code, with a search for lower electronic states (93 atoms): 3,606 s on 16 vCPUs (AMD EPYC)."]}